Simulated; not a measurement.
{"formula": "CsAlO2", "space_group": "Fd-3m", "property": "Bader charges", "method": {"name": "r²SCAN, with Bader's analysis of the density", "program": "our DFT code", "known_error": "In our tests on over 100 crystals, our DFT code's and VASP's mean charges of an element differed by 0.01 e in the median, and by about 0.3 e at most, in perchlorates, where our DFT code's match a calculation with all the electrons."}, "notes": ["A Bader charge is not an oxidation state: in a salt it's usually smaller, and in an alloy it also counts how the atoms share the space.", "Our own script averages the atoms' charges, and gives any maximum of the density on a bond between two like atoms of a non-metal or metalloid to those atoms.", "The remaining notes are on the crystal's structure and ground state.", "The gap in r²SCAN is typically 20 to 30% too narrow, by our tests."], "values": {"mean_charges_e": {"Cs": 0.83, "Al": 2.57, "O": -1.7}, "mean_basin_volumes_Å3": {"Cs": 29.4, "Al": 3.4, "O": 17.1}}, "structure": {"origin_choice": 2, "cell": {"a": 8.126}, "sites": [["Cs", "8a", 0.125, 0.125, 0.125], ["Al", "8b", 0.375, 0.375, 0.375], ["O", "16d", 0.5, 0.5, 0.5]], "relaxed_in": "r²SCAN", "starting_structure": "a measured one from the Crystallography Open Database"}, "ground_state": {"method": "r²SCAN", "program": "our DFT code", "energy_above_hull_meV_per_atom": 0, "magnetic_order": "none"}, "run_times": {"this_property": ["Our DFT code, r²SCAN single point with Bader charges (8 atoms, 7×7×7 k-mesh): 6 s on 4 vCPUs (AMD EPYC)."]}}